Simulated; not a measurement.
{"formula": "BaPtZn3", "space_group": "Imma", "property": "relaxed structure and formation energy", "method": {"name": "r²SCAN", "program": "dft", "known_error": "On alloys and other crystals with few anions or none in our tests, it missed measured formation enthalpies by 0.05 eV per atom and volumes by 1.5% on average. Its competing phases and elements may have used any of our builds. Put on one zero, their energies agreed within 0.13 meV per atom in nine of ten, but about one magnetic run in fifty ended in another state."}, "notes": ["The values with spin–orbit coupling rest on a further run, with no atom moved. All the others leave it out.", "The hull is built from a list of measured and predicted phases of these elements, in the same method. Most of those were relaxed by a learned potential and then loosely by DFT, which in a few left the potential's cell as it was.", "In our tests the cohesive energies of 22 transition metals missed by 0.4 eV per atom on average, and a compound carries its elements' errors in proportion.", "The states at the Fermi level are averaged over about 0.1 eV.", "A label such as Zn1 counts that element's sites, in the structure's order.", "The formation energy is relative to bcc Ba, fcc Pt and hcp Zn.", "Our list of phases has no other structure of this formula, so none was compared."], "values": {"formation_energy_eV_per_atom": -0.518, "energy_above_hull_meV_per_atom": 0, "cohesive_energy_eV_per_atom": 2.94, "band_gap_eV": 0.0, "states_at_fermi_level_per_eV_per_atom": 0.59, "unenhanced_sommerfeld_coefficient_mJ_per_K2_per_mol_of_atoms": 1.39, "density_g_per_cm3": 7.8, "volume_Å3_per_atom": 22.49, "magnetic_order": "none", "formation_energy_with_spin_orbit_eV_per_atom": -0.513, "band_gap_with_spin_orbit_eV": 0.0, "states_at_fermi_level_with_spin_orbit_per_eV_per_atom": 0.56, "dimensions_of_bonding": 3, "is_polar": false, "nearest_neighbours_Å": {"Pt–Zn": 2.48, "Ba–Zn": 3.48}, "neighbours": {"Ba": "12 Zn at 3.48 to 3.65 Å, 2 Pt at 3.82 Å and 2 Ba at 3.98 Å", "Pt": "6 Zn at 2.48 Å", "Zn1": "2 Pt at 2.48 Å (150° apart), 4 Zn at 2.76 Å and 4 Ba (2 at 3.48, 1 at 3.61 and 1 at 3.65 Å)", "Zn2": "2 Pt at 2.48 Å (157° apart), 2 Zn at 2.76 Å and 4 Ba at 3.51 Å [2 more Zn at 3.23 Å]"}, "lowest_mixture_of_other_formulas": [{"formula": "BaPtZn2", "space_group": "Cmcm", "share_of_atoms": 0.64, "formation_energy_eV_per_atom": -0.602, "structure_is_by_analogy": true}, {"formula": "BaPt2Zn9", "space_group": "I4_1/amd", "share_of_atoms": 0.24, "formation_energy_eV_per_atom": -0.422, "structure_is_from": "Alexandria"}, {"formula": "BaZn5", "space_group": "Cmcm", "share_of_atoms": 0.12, "formation_energy_eV_per_atom": -0.26, "structure_is_from": "the Materials Project"}], "energy_above_that_mixture_meV_per_atom": 0}, "structure": {"cell": {"a": 6.462, "b": 9.587, "c": 7.261}, "sites": [["Ba", "4e", 0, 0.25, 0.4098], ["Pt", "4a", 0, 0, 0], ["Zn", "4e", 0, 0.25, 0.9124], ["Zn", "8g", 0.25, 0.5513, 0.25]], "relaxed_in": "r²SCAN", "before_relaxation": {"source": "a calculated one from the Open Quantum Materials Database", "space_group": "Imma", "cell": {"a": 6.472, "b": 9.689, "c": 7.393}, "sites": [["Ba", "4e", 0, 0.25, 0.4108], ["Pt", "4a", 0, 0, 0], ["Zn", "4e", 0, 0.25, 0.9154], ["Zn", "8g", 0.25, 0.5493, 0.25]]}}, "notes_on_the_results": {"notes": ["DFT reaches this structure both by itself and after a learned potential has taken the relaxation's first steps. No distortion of lower symmetry was looked for, except any that an order of spins or orbitals brings, so the crystal may be unstable against one.", "No lower state came from starting with parallel spins."]}, "run_times": {"relaxation_and_ground_state": ["The learned potential PET-MAD, first guess at the structure, which DFT may not use (10 atoms): 13 s on 4 vCPUs (AMD EPYC).", "r²SCAN single point, 6 runs (10 atoms): from 10 s (144 k-points, light settings) to 27 s (384 k-points) on 4 vCPUs (AMD EPYC), summing to 1.8 min.", "r²SCAN relaxation (10 atoms, 192 k-points, 7 steps): 15 s on 16 vCPUs (AMD EPYC).", "r²SCAN relaxation (10 atoms, 72 k-points, 4 steps): 15 s on 4 vCPUs (AMD EPYC).", "r²SCAN single point with band energies (10 atoms, 192 k-points, bands at 176 k-points): 15 s on 16 vCPUs (AMD EPYC).", "r²SCAN single point with density of states (10 atoms, 75 k-points, 600-point k-mesh for the density of states): 10 s on 16 vCPUs (AMD EPYC).", "r²SCAN+SOC single point with density of states (10 atoms, 75 k-points, 600-point k-mesh for the density of states): 24 s on 16 vCPUs (AMD EPYC).", "Together these used 26 vCPU-minutes."]}}